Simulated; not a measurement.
{"formula": "MgMn2O8", "space_group": "P-3m1", "property": "electronic permittivity and Born charges", "method": {"name": "HSE06 perturbation theory, with the ions held, on the structure from r²SCAN+rVV10", "program": "dft", "known_error": "In our tests of HSE06 on 19 crystals without moments, the electronic permittivity was typically 2% from the measured one, and at worst 35% too low."}, "notes": ["The indices and the reflectance, at normal incidence, hold well below the gap and above the vibrations, and the polarisability is by Clausius and Mossotti's relation. A single permittivity is a mean over directions, and the single index and the reflectance follow from the mean electronic permittivity. The principal indices are listed lowest first, and the birefringence is their spread.", "Tensors have x along a and y in the plane of a and b, and a Born tensor is that of the atom at its site's listed position, with a row for each direction of the field. An element's sites are numbered in the structure's order.", "The remaining notes are on the crystal's structure and ground state.", "The gap in r²SCAN+rVV10 is typically 20 to 30% too narrow, by our tests."], "caution": "Some of these results are doubtful; see the notes after them.", "structure": {"cell": {"a": 5.574, "c": 5.322}, "sites": [["Mg", "1a", 0, 0, 0], ["Mn", "2d", "1/3", "2/3", 0.3129], ["O", "2d", "1/3", "2/3", 0.6073], ["O", "6i", 0.1763, 0.8237, 0.2164]], "relaxed_in": "r²SCAN+rVV10", "starting_structure": "a guess, made by putting other elements into another crystal's structure, and relaxing or resizing it with learned potentials"}, "values": {"electronic_permittivity": 3.24, "refractive_index": 1.8, "principal_refractive_indices": [1.751, 1.824, 1.824], "birefringence": 0.072, "reflectance_below_the_gap": 0.082, "electronic_polarisability_Å3_per_formula_unit": 14.6, "electronic_permittivity_tensor": [[3.33, 0, 0], [0, 3.33, 0], [0, 0, 3.07]], "born_charges_e": [{"site": "Mg", "mean": 3.31, "tensor": [[3.56, 0, 0], [0, 3.56, 0], [0, 0, 2.8]]}, {"site": "Mn", "mean": 2.72, "tensor": [[2.88, 0, 0], [0, 2.88, 0], [0, 0, 2.4]]}, {"site": "O1", "mean": -0.64, "tensor": [[-0.2, 0, 0], [0, -0.2, 0], [0, 0, -1.53]]}, {"site": "O2", "mean": -1.24, "tensor": [[-1.95, 0.81, -0.68], [0.81, -1.02, 0.4], [-0.61, 0.35, -0.76]]}]}, "ground_state": {"method": "r²SCAN+rVV10", "program": "dft", "energy_above_hull_meV_per_atom": 224, "magnetic_order": "none"}, "notes_on_the_results": {"notes": ["The structure's stability wasn't tested in HSE06. In r²SCAN+rVV10 a vibration at Γ is imaginary, at 46i cm⁻¹.", "The remaining notes are on the crystal's structure and ground state.", "The crystal's relaxation moved far from the starting structure."]}, "run_times": {"this_property": ["HSE06 single point (11 atoms, 48 k-points): 10 s on 16 vCPUs (AMD EPYC).", "HSE06 DFPT permittivity and Born charges with their ground state (11 atoms, 48 k-points, further k-points of its own for the field's response): 30 s on 16 vCPUs (AMD EPYC).", "Together these used 11 vCPU-minutes."]}}